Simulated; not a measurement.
{"material": "amorphous Ti₀.₉Hf₀.₁O₂ on GaN", "family": "amorphous insulators on GaN and silicon carbide", "design": {"channel": "GaN", "host": "Ti", "guest": "Hf", "share": 0.1, "nitrogen": 0}, "what": "one cell of amorphous Ti₀.₉Hf₀.₁O₂", "formula": "Hf3Ti31O68", "method": "Quenched from the melt with the learned potential PET-MAD, which also gave the vibrations, and relaxed with its cell in r²SCAN (our DFT code). The gap with vibrations is from one snapshot, so its difference from the gap at rest is noisy. A gap is at Γ. It passes over one filled level for every 20 anions, and up to as many empty ones that are spread over fewer than ten atoms. Our DFT code is version 0.2.0, and VASP is version 6.6.1, in our patched build r10. PET-MAD gives forces in two ways, as the gradient of its energy and by a quicker direct prediction, which needn't agree with it. This cell was quenched with the gradient, and the glasses in the method's own check against measurements with the direct forces. The optical permittivity is from r²SCAN in VASP.", "check_against_measurements": {"summary": "Barriers for holes were compared with 18 photoemission values from three groups, mostly of simple oxides on GaN. A change of insulator within one group's values was 0.63 eV off, against 1.03 eV for predicting no change, but among the metal oxides alone it was hardly better than predicting no change. Barriers for electrons failed the same check (1.6 eV off, no better than no change), and oxynitrides, the interface's own dipole and the other properties are unchecked.", "properties": {"barrier for holes": {"bar": "missed, with an error in a change of 0.63 eV, where 0.5 was allowed and predicting no change gives 1.03", "least_change_taken_as_resolved": "0.65 eV"}}, "failed": {"barrier for electrons": "an error in a change of 1.63 eV, against a bar of 0.50 and 1.60 for predicting no change"}}, "known_limit": "Against 12 measured cases on GaN and SiC, ten of this method's conduction edges were within about 0.8 eV, as often high as low. MgO's was about 3 eV too low, and that of an oxide of Al and Ti 1.5 eV too high. So a change in the barrier for electrons between insulators was no better than predicting none.", "caveats": ["By our own rule, a cell is partly crystallised if its cations' strongest Bragg peak is over half a perfect crystal's. Glassy ones have 0.15 to 0.4 of it, and some lie between.", "The hybrid's gaps of these glasses can miss those of real films by about 2 eV either way. Silica's is 9.9 eV against a measured 8.9 (Afanas'ev and Stesmans, 2000), and MgO's barriers on GaN are 2.3 eV for holes and 0.1 for electrons, against a measured 1.2 and 2.8 (Supardan and colleagues, 2019)."], "quench_ps": 13.8, "partly_crystallised": false, "density_g_cm3": 3.904, "optical_permittivity_zz": 4.622, "gap_ev": {"r2scan": 3.379, "hse06": 4.571, "dielectric_dependent_pbe0": 5.012, "dielectric_dependent_pbe0_with_vibrations": 4.63}, "cations": {"Hf": {"anions_around": 6.333, "median_bond_angstrom": 2.154}, "Ti": {"anions_around": 5.323, "median_bond_angstrom": 1.913}}, "largest_force_left_ev_angstrom": 0.044, "structure_from_learned_potential": {"lattice_angstrom": [[11.061, 0.0, 0.0], [0.0, 11.061, 0.0], [0.0, 0.0, 11.061]], "sites_fractional": [["Hf", 0.9706, 0.3406, 0.3479], ["Ti", 0.5593, 0.6395, 0.9987], ["O", 0.335, 0.9126, 0.4961], ["O", 0.4236, 0.1134, 0.3496], ["Ti", 0.9272, 0.6801, 0.7139], ["O", 0.5789, 0.1779, 0.7486], ["O", 0.3585, 0.5943, 0.3424], ["Ti", 0.1889, 0.058, 0.087], ["O", 0.9361, 0.6113, 0.1255], ["O", 0.0318, 0.3127, 0.53], ["Hf", 0.9287, 0.9881, 0.9654], ["O", 0.4221, 0.3418, 0.8835], ["O", 0.5423, 0.7682, 0.4326], ["Ti", 0.2138, 0.542, 0.4055], ["Ti", 0.6893, 0.8375, 0.3992], ["Ti", 0.7115, 0.8936, 0.7225], ["O", 0.2334, 0.4409, 0.5341], ["O", 0.005, 0.3, 0.1636], ["O", 0.9584, 0.815, 0.9984], ["O", 0.5513, 0.2994, 0.2032], ["Ti", 0.7475, 0.5387, 0.3818], ["O", 0.323, 0.4301, 0.1486], ["O", 0.9771, 0.6052, 0.8678], ["O", 0.0155, 0.838, 0.2442], ["O", 0.083, 0.6205, 0.3423], ["O", 0.1931, 0.0525, 0.2604], ["O", 0.1147, 0.4321, 0.991], ["O", 0.1431, 0.4027, 0.3055], ["Ti", 0.6729, 0.0479, 0.1648], ["O", 0.8148, 0.4111, 0.27], ["Ti", 0.1728, 0.3593, 0.1268], ["Ti", 0.9402, 0.4266, 0.6282], ["O", 0.4522, 0.6502, 0.1409], ["Ti", 0.3415, 0.7848, 0.1171], ["Ti", 0.4534, 0.4939, 0.2168], ["O", 0.4543, 0.5619, 0.6272], ["O", 0.9256, 0.1627, 0.3699], ["O", 0.6253, 0.5151, 0.2698], ["O", 0.6742, 0.1327, 0.3373], ["Ti", 0.1956, 0.0422, 0.781], ["Ti", 0.785, 0.0809, 0.4509], ["O", 0.8034, 0.4171, 0.0214], ["O", 0.2665, 0.5332, 0.8114], ["O", 0.6112, 0.4161, 0.7069], ["Ti", 0.8863, 0.2815, 0.0463], ["O", 0.1189, 0.0158, 0.9249], ["O", 0.3986, 0.3395, 0.6566], ["O", 0.7868, 0.9873, 0.0723], ["O", 0.5356, 0.5898, 0.8381], ["O", 0.3475, 0.8372, 0.2729], ["Ti", 0.911, 0.157, 0.7425], ["O", 0.3707, 0.0569, 0.8517], ["Ti", 0.1095, 0.4879, 0.8332], ["Ti", 0.155, 0.8381, 0.5618], ["O", 0.8796, 0.4576, 0.4714], ["O", 0.2558, 0.1942, 0.729], ["Ti", 0.53, 0.2326, 0.3515], ["O", 0.7785, 0.6978, 0.3773], ["O", 0.8239, 0.7829, 0.7946], ["Ti", 0.6318, 0.5946, 0.6707], ["O", 0.2354, 0.1775, 0.4918], ["O", 0.4413, 0.3848, 0.3832], ["O", 0.1139, 0.9593, 0.4539], ["O", 0.4622, 0.7936, 0.98], ["O", 0.6458, 0.9112, 0.2599], ["O", 0.2381, 0.7015, 0.5027], ["O", 0.5645, 0.4805, 0.0617], ["Ti", 0.1882, 0.2943, 0.5983], ["Ti", 0.6871, 0.3932, 0.1494], ["Ti", 0.4752, 0.9579, 0.9428], ["O", 0.0164, 0.0502, 0.1212], ["O", 0.0082, 0.783, 0.6117], ["O", 0.635, 0.5264, 0.5058], ["O", 0.8395, 0.0126, 0.7931], ["O", 0.5466, 0.0452, 0.0604], ["O", 0.8497, 0.9476, 0.3797], ["O", 0.2098, 0.9009, 0.7058], ["O", 0.2275, 0.2125, 0.0705], ["O", 0.5962, 0.9348, 0.827], ["O", 0.2003, 0.7072, 0.1071], ["Ti", 0.6768, 0.2737, 0.6643], ["Ti", 0.8788, 0.6761, 0.9893], ["Hf", 0.0118, 0.003, 0.3053], ["Ti", 0.3814, 0.7669, 0.4158], ["O", 0.0789, 0.3517, 0.7461], ["O", 0.7116, 0.685, 0.0089], ["O", 0.6356, 0.7526, 0.665], ["O", 0.8078, 0.5705, 0.6693], ["O", 0.8389, 0.3251, 0.7244], ["O", 0.053, 0.0996, 0.6994], ["Ti", 0.4175, 0.2159, 0.7866], ["Ti", 0.0594, 0.6948, 0.1987], ["O", 0.0405, 0.5521, 0.6658], ["O", 0.8032, 0.1545, 0.5997], ["Ti", 0.4918, 0.4219, 0.5355], ["O", 0.5984, 0.2795, 0.5111], ["Ti", 0.2813, 0.0452, 0.407], ["Ti", 0.4169, 0.4786, 0.7797], ["O", 0.7032, 0.9457, 0.5468], ["O", 0.9253, 0.1836, 0.9155], ["O", 0.3138, 0.9462, 0.0577], ["O", 0.7559, 0.2195, 0.1244]]}, "structure_after_r2scan": {"lattice_angstrom": [[11.023, 0.017, 0.123], [0.017, 11.215, 0.239], [0.123, 0.239, 10.698]], "sites_fractional": [["Hf", 0.965, 0.3262, 0.3474], ["Ti", 0.5589, 0.6412, 0.9967], ["O", 0.3245, 0.9094, 0.4941], ["O", 0.4182, 0.1161, 0.3492], ["Ti", 0.9056, 0.6884, 0.721], ["O", 0.5755, 0.1881, 0.7603], ["O", 0.3722, 0.594, 0.3682], ["Ti", 0.1888, 0.0527, 0.0842], ["O", 0.9263, 0.6041, 0.1493], ["O", 0.0042, 0.2949, 0.544], ["Hf", 0.9312, 0.9625, 0.9502], ["O", 0.4189, 0.3565, 0.8895], ["O", 0.5467, 0.7751, 0.4604], ["Ti", 0.2187, 0.5606, 0.4341], ["Ti", 0.6921, 0.8378, 0.3917], ["Ti", 0.7335, 0.9024, 0.7208], ["O", 0.206, 0.4293, 0.5404], ["O", 0.9927, 0.2869, 0.1485], ["O", 0.9729, 0.8052, 0.0494], ["O", 0.5447, 0.3028, 0.1984], ["Ti", 0.7571, 0.5405, 0.3622], ["O", 0.3171, 0.4274, 0.152], ["O", 0.9694, 0.6113, 0.8778], ["O", 0.043, 0.8174, 0.2982], ["O", 0.1111, 0.5862, 0.3154], ["O", 0.1932, 0.0458, 0.2616], ["O", 0.1149, 0.4417, 0.9943], ["O", 0.1371, 0.3487, 0.3002], ["Ti", 0.672, 0.0455, 0.1522], ["O", 0.8064, 0.3939, 0.2703], ["Ti", 0.1694, 0.3469, 0.129], ["Ti", 0.9363, 0.4395, 0.6304], ["O", 0.4424, 0.6415, 0.134], ["Ti", 0.3453, 0.7858, 0.1129], ["Ti", 0.4504, 0.4841, 0.2126], ["O", 0.4603, 0.5731, 0.6166], ["O", 0.9239, 0.1501, 0.3682], ["O", 0.6284, 0.5148, 0.26], ["O", 0.665, 0.129, 0.3349], ["Ti", 0.2028, 0.0492, 0.7763], ["Ti", 0.779, 0.08, 0.4452], ["O", 0.8024, 0.4101, 0.0101], ["O", 0.2634, 0.5425, 0.8012], ["O", 0.6127, 0.4254, 0.7042], ["Ti", 0.8807, 0.2685, 0.0306], ["O", 0.1205, 0.0086, 0.9173], ["O", 0.4059, 0.3545, 0.6563], ["O", 0.7849, 0.9833, 0.0549], ["O", 0.5387, 0.6036, 0.8275], ["O", 0.3676, 0.8262, 0.2726], ["Ti", 0.9159, 0.1682, 0.7262], ["O", 0.3736, 0.0583, 0.8318], ["Ti", 0.1031, 0.5, 0.8354], ["Ti", 0.143, 0.8465, 0.5675], ["O", 0.8936, 0.4695, 0.4597], ["O", 0.2463, 0.2201, 0.7565], ["Ti", 0.5239, 0.2344, 0.3527], ["O", 0.7757, 0.7021, 0.3578], ["O", 0.8584, 0.8097, 0.8433], ["Ti", 0.6424, 0.5926, 0.6688], ["O", 0.243, 0.1718, 0.5141], ["O", 0.435, 0.3825, 0.3819], ["O", 0.1029, 0.9778, 0.4719], ["O", 0.4673, 0.7989, 0.9744], ["O", 0.6338, 0.9088, 0.2516], ["O", 0.2271, 0.706, 0.512], ["O", 0.5623, 0.48, 0.052], ["Ti", 0.164, 0.2811, 0.6085], ["Ti", 0.6876, 0.3898, 0.1408], ["Ti", 0.4772, 0.9617, 0.9302], ["O", 0.0177, 0.0272, 0.1186], ["O", 0.9893, 0.7938, 0.6175], ["O", 0.6488, 0.5344, 0.4989], ["O", 0.8531, 0.0143, 0.7693], ["O", 0.5483, 0.0508, 0.0432], ["O", 0.8376, 0.9457, 0.361], ["O", 0.2004, 0.9036, 0.7088], ["O", 0.2241, 0.2064, 0.0608], ["O", 0.6026, 0.9313, 0.8116], ["O", 0.2001, 0.7199, 0.0996], ["Ti", 0.675, 0.2771, 0.6653], ["Ti", 0.8786, 0.6802, 0.0074], ["Hf", 0.0099, 0.9897, 0.3061], ["Ti", 0.3889, 0.764, 0.4263], ["O", 0.0594, 0.3667, 0.7533], ["O", 0.7098, 0.6852, 0.0193], ["O", 0.7261, 0.7402, 0.6747], ["O", 0.8096, 0.5471, 0.6863], ["O", 0.831, 0.3204, 0.7278], ["O", 0.068, 0.1192, 0.6891], ["Ti", 0.4124, 0.2352, 0.7915], ["Ti", 0.0587, 0.6994, 0.1955], ["O", 0.0295, 0.5706, 0.6652], ["O", 0.7909, 0.1601, 0.5921], ["Ti", 0.5001, 0.4355, 0.5262], ["O", 0.6008, 0.291, 0.5059], ["Ti", 0.2763, 0.049, 0.4138], ["Ti", 0.4148, 0.4905, 0.7758], ["O", 0.7072, 0.9449, 0.5475], ["O", 0.9254, 0.1648, 0.9056], ["O", 0.3189, 0.9492, 0.0525], ["O", 0.7473, 0.2119, 0.1158]]}, "run_times": ["r²SCAN and HSE06 on the channel's crystal in our DFT code (4 atoms): 11 s on 16 vCPUs (Intel Xeon).", "melt and quench of the insulator on the channel with PET-MAD, 10 runs (288 atoms): 670 to 1,831 s each on 16 vCPUs (AMD EPYC, Intel Xeon).", "r²SCAN relaxation of the stack in our DFT code, 10 runs (378 atoms): 423 to 1,673 s each on 16 vCPUs (Intel Xeon).", "melt, quench and vibrations of the glass with PET-MAD, on its energy's gradient, 6 runs (102 atoms): 3,449 to 3,551 s each on 4 vCPUs (AMD EPYC).", "r²SCAN relaxation of the glass in our DFT code, 6 runs (102 atoms): 128 to 396 s each on 16 vCPUs (AMD EPYC, Intel Xeon).", "levels of the glass in our DFT code, once with HSE06 and twice with dielectric-dependent PBE0, 6 runs (102 atoms): 291 to 776 s each on 16 vCPUs (AMD EPYC, Intel Xeon)."]}